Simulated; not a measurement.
{"formula": "Ge3F8", "space_group": "P2_1/c", "property": "point defect", "of": {"defect": "F vacancy", "site": ["F", "4e", 0.3317, 0.1867, 0.0375]}, "method": {"name": "DD-RSH-CAM supercell at one k-point, with the atoms held where r²SCAN+rVV10 left them after a search in PBEsol, and corrected for its size", "program": "VASP 6.6.1, with our DFT code for the band gap and the permittivities, and pydefect 0.10.1 for the correction", "known_error": "Seven anion vacancies' levels were 0.2 eV from measured ones on average."}, "notes": ["In our tests on seven alkali halides, DD-RSH-CAM's gap was within 0.45 eV of the measured one in five, and 0.8 and 1.3 eV too wide in the two fluorides. So this gap may be too wide, and levels may lie nearer one edge or both than is given.", "The remaining notes are on the crystal's structure and ground state.", "The gap of a halide in r²SCAN+rVV10 is typically 25 to 35% too narrow, by our tests."], "caution": "Some of these results are doubtful; see the notes after them.", "structure": {"cell": {"a": 4.86, "b": 5.038, "c": 12.606, "beta": 111.89}, "sites": [["Ge", "2a", 0, 0, 0], ["Ge", "4e", 0.3748, 0.0926, 0.3317], ["F", "4e", 0.0159, 0.5602, 0.3623], ["F", "4e", 0.219, 0.6952, 0.0584], ["F", "4e", 0.3317, 0.1867, 0.0375], ["F", "4e", 0.4127, 0.0799, 0.752]], "relaxed_in": "r²SCAN+rVV10", "starting_structure": "a calculated one from the Materials Project"}, "values": {"host_band_gap_eV": 7.96, "stable_charges": [1, -1], "transition_levels": [{"charges": "+1/-1", "above_valence_band_eV": 4.37, "below_conduction_band_eV": 3.59}]}, "ground_state": {"method": "r²SCAN+rVV10", "program": "our DFT code", "energy_above_hull_meV_per_atom": 0, "magnetic_order": "none"}, "notes_on_the_results": {"notes": ["Charges from +3 to −1 were calculated, in a supercell of 88 atoms whose images lie 10.1 Å apart. There, at one mean-value k-point, away from Γ, VASP relaxed ten defect structures with PBEsol, and then, with r²SCAN+rVV10, the best at each charge that the defect held. A relaxation stops, often at its first step in the second functional, once it is predicted to gain under 4 meV more in the first or 8 meV in the second, and that gain is counted. One that runs out of steps may have up to 50 meV left. The size correction (after Kumagai and Oba) uses a static permittivity of 6 to 34 by axis. Of three sites it is on the one that is lowest at a charge of +1, by 0.14 and 0.20 eV in PBEsol. Its other charges were started only there, and on another site its levels may differ. Of the four sites that F has, only three were calculated.", "VASP then ran DD-RSH-CAM on three of the defect's structures and on the perfect cell, with the atoms held. Those are the states that were stable in r²SCAN or might become so, and the hybrid hasn't tested any other charge. The valence-band top is the perfect cell's highest level, moved by r²SCAN's step from its k-point to the true top, and the gap of 8.0 eV is DD-RSH-CAM's by our DFT code. DD-RSH-CAM's share of exact exchange falls from 100% at short range to 36% at long range, which is the inverse of the crystal's electronic permittivity, and is half way between at 0.4 Å.", "As the Fermi level rises through the gap, the defect's charge goes from +1 to −1. (+1/−1) lies 4.37 eV above the valence-band top and 3.59 eV below the conduction-band bottom. It takes more than one electron at once (negative U), and there the charge 0 lies 0.67 eV higher.", "Counting from the valence-band top, the study from r²SCAN+rVV10's energies, in HSE06's gap of 5.9 eV, has (+1/−1) at 2.79 eV. That puts (+1/−1) 3.09 eV below HSE06's conduction-band bottom.", "At a charge of +1, its nearest Ge (at first 1.77 Å away) moves about 0.35 Å outwards. At a charge of −1, its nearest Ge (at first 1.77 Å away) moves about 0.25 Å inwards.", "At a charge of −1, DD-RSH-CAM leaves a force of 1.3 eV/Å, net of any in the perfect cell, on an atom, so that state might gain up to some tenths of an eV by relaxing."]}, "run_times": {"this_property": ["Our DFT code, r²SCAN DFPT permittivity and Born charges with their ground state (22 atoms, 32 k-points, further k-points of its own for the field's response): 14 s on 16 vCPUs (AMD EPYC).", "Our DFT code, RPA@r²SCAN dielectric matrix at one q-point with its ground state (22 atoms, 4 k-points, 1,195 empty bands, 150 eV screening cutoff): 45 s on 16 vCPUs (AMD EPYC).", "Our DFT code, DD-RSH-CAM single point (22 atoms, 18 k-points): 54 s on 16 vCPUs (AMD EPYC).", "Our DFT code, DD-RSH-CAM's screened stand-in single point with band energies (22 atoms, 18 k-points, bands at 5 k-points): 2.0 min on 16 vCPUs (AMD EPYC).", "Our DFT code, r²SCAN single point (22 atoms, 32 k-points): 11 s on 4 vCPUs (AMD EPYC).", "Our DFT code, r²SCAN single point (22 atoms, 128 k-points): 10 s on 16 vCPUs (AMD EPYC).", "Our DFT code, r²SCAN single point with band energies, 3 runs (22 atoms, 32 k-points): from 8 s (bands at 27 k-points) to 13 s (bands at 91 k-points) on 16 vCPUs (AMD EPYC), summing to 31 s.", "Our DFT code, HSE06 single point with band energies (22 atoms, 18 k-points, bands at 3 k-points): 80 s on 16 vCPUs (AMD EPYC).", "Our DFT code, r²SCAN single point with band energies (22 atoms, 64 k-points, bands at 4 k-points): 3 s on one H100 GPU.", "Our DFT code, r²SCAN DFPT Γ-point phonons, permittivity and Born charges with their ground state (22 atoms, 32 k-points, further k-points of its own for the field's response): 2.0 min on 16 vCPUs (Intel Xeon).", "pydefect, finite-size charge corrections, 11 runs: 2 s each on 4 vCPUs (Intel Xeon), summing to 22 s.", "Its runs, timed or not, include those on the perfect crystal, and the semilocal search for the defect's structures."]}}